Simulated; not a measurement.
{"formula": "Ba2(O2)F2", "space_group": "C2/m", "property": "band gap under pressure", "method": {"name": "r²SCAN, from cells of slightly less and more volume with the shape and atoms relaxed, at 0 K", "program": "dft", "known_error": "In our tests of r²SCAN on nine mostly stiff crystals without moments, the gap's dE/d ln V was on average 1.0 eV from the measured one and its dE/dP 7 meV per GPa, though a soft crystal's error per GPa can be many times that."}, "notes": ["The remaining notes are on the crystal's structure and ground state.", "The gap in r²SCAN is typically 20 to 30% too narrow, by our tests."], "values": {"gap_slope_with_pressure_meV_per_GPa": 17.9, "gap_slope_with_log_volume_eV": -1.21, "least_direct_gap_slope_with_log_volume_eV": -1.21, "hydrostatic_bulk_modulus_GPa": 67.4}, "structure": {"cell": {"a": 7.756, "b": 4.047, "c": 6.93, "beta": 96.12}, "sites": [["Ba", "4i", 0.1385, 0, 0.2334], ["O", "4i", 0.425, 0, 0.0571], ["F", "4i", 0.1713, 0, 0.621]], "relaxed_in": "r²SCAN", "starting_structure": "a calculated one from the Open Quantum Materials Database"}, "ground_state": {"method": "r²SCAN", "program": "dft", "energy_above_hull_meV_per_atom": 18, "band_gap_eV": 3.86, "magnetic_order": "none"}, "notes_on_the_results": {"notes": ["With 2% less and more volume (steps of 0.02 in ln V), and the shape and atoms relaxed, the pressure changes by +1.42 and −1.28 GPa, which is a bulk modulus of 67.4 GPa. Each 1% of volume changes a by 0.28%, b by 0.38% and c by 0.35%, and the angles too.", "The r²SCAN gap changes by +26 meV when squeezed and by −22 meV when stretched, so dE/d ln V is −1.21 eV and dE/dP is 17.9 meV per GPa.", "The gap stays direct, so the least direct gap has nearly the same slope."]}, "run_times": {"this_property": ["r²SCAN relaxation in a fixed cell, 5 runs (6 atoms, 384 k-points): from 8 s (1 step) to 42 s (4 steps) on 4 vCPUs, summing to 93 s.", "r²SCAN relaxation in a fixed cell, 2 runs (6 atoms, 384 k-points): 7 s (1 step) and 9 s (3 steps) on 16 vCPUs.", "r²SCAN single point with band energies, 3 runs (6 atoms, bands at 73 k-points): from 7 s (96 k-points) to 11 s (100 k-points) on 4 vCPUs (AMD EPYC), summing to 26 s.", "Together these used 12 vCPU-minutes."]}}